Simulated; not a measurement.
{"formula": "BaZrO3", "space_group": "Pm-3m", "property": "the phonon spectrum, its stability, and the vibrational entropy and zero-point energy", "method": {"name": "harmonic phonons, starting from the crystal as relaxed in r²SCAN", "program": "dft", "settings": {"functional": "r2SCAN"}, "run_in": "r²SCAN", "as_run": ["Harmonic phonons with r²SCAN, by frozen waves at 14 distinct wavevectors, interpolated by phonopy from a superlattice that is at least 23 Å across. The LO–TO splitting is from Born charges and ε∞ found by perturbation theory with r²SCAN."], "by_quantity": ["highest phonon at Γ without LO–TO splitting: r²SCAN, harmonic"], "in_general": "Force constants come from frozen waves, after relaxing the crystal again if the functional is another, and the LO–TO splitting from Born charges. Anharmonicity is left out, so a structure that heat keeps stable can have imaginary modes. Soft modes depend strongly on the cell, and therefore on the functional. Nine in ten simple crystals' entropies lie within 6% of measured ones (76 tests; CRC Handbook; Robie and Hemingway, 1995). The DFT code gives the forces and Born charges. Our own scripts find the force constants and frequencies at the calculated wavevectors. phonopy interpolates between them, and the scripts sum over its modes."}, "notes": ["Harmonic phonons with r²SCAN, by frozen waves at 14 distinct wavevectors, interpolated by phonopy from a superlattice that is at least 23 Å across. The LO–TO splitting is from Born charges and ε∞ found by perturbation theory with r²SCAN.", "Dispersion: every mode's frequency in cm⁻¹ along three lines from Γ, in the reciprocal axes of the conventional cell, up to the wave that doubles the primitive cell. A point with * is interpolated. At ζ = 0 the modes have the field of a long wave along that line."], "caution": "Some of these results are doubtful; see the notes after them.", "values": {"has_no_imaginary_phonon_by_r²SCAN": false, "lowest_optical_phonon_at_Γ_(negative_if_imaginary)_by_r²SCAN_in_cm⁻¹": 104, "highest_phonon_at_Γ_without_the_LO_shift_by_r²SCAN_in_cm⁻¹": 495, "lowest_phonon_among_the_waves_that_double_the_cell_(negative_if_imaginary)_by_r²SCAN_in_cm⁻¹": -22, "most_imaginary_phonon_(negative_or_0_if_there_is_none)_by_r²SCAN_in_cm⁻¹": -22, "top_of_the_phonon_spectrum_by_r²SCAN_in_cm⁻¹": 800, "mean_phonon_frequency_by_r²SCAN_in_cm⁻¹": null, "ratio_of_the_lowest_phonon_gap's_upper_edge_to_its_lower_(1_if_there_is_no_gap)_by_r²SCAN": null, "zero-point_energy_by_r²SCAN_in_meV_per_atom": null, "vibrational_entropy_at_298_K_by_r²SCAN_in_J/(K·mol_of_atoms)": null, "harmonic_heat_capacity_at_298_K_by_r²SCAN_in_J/(K·mol_of_atoms)": null}, "structure": {"cell": {"a": 4.205}, "sites": [["Ba", "1a", 0, 0, 0], ["Zr", "1b", 0.5, 0.5, 0.5], ["O", "3c", 0, 0.5, 0.5]], "relaxed_in": "r²SCAN", "starting_structure": "a measured one from the Crystallography Open Database"}, "notes_on_the_results": {"notes": ["Stability: there are imaginary modes at 1 of the 14 wavevectors that were calculated. The lowest mode is 22i cm⁻¹ at R. It has 100% of its kinetic energy on O. O moves furthest. So the crystal would distort at 0 K, unless zero-point motion prevents it. Heat can make such a structure stable, which harmonic phonons can't show.", "At Γ the optical modes are at 104 (×3), 198 (×3), 199 (×3) and 495 (×3) cm⁻¹. That is without the field of a longitudinal wave, with which the highest is 691 cm⁻¹. The whole spectrum's top is 800 cm⁻¹.", "On the zone's boundary, where a wave doubles the cell, the lowest mode at each point is 22i cm⁻¹ at R, 76 cm⁻¹ at M and 82 cm⁻¹ at X.", "The following don't count as values, since they need every mode to be real. With every imaginary mode taken as a real one of the same size, the sums over the zone give a mean frequency of 279 cm⁻¹, a zero-point energy of 51.9 meV per atom, and at 298 K an entropy of 25.7 and a heat capacity of 20.8 J/(K·mol of atoms). The lowest gap in the spectrum runs from 436 to 462 cm⁻¹.", "Along (ζ, 0, 0), ζ = 0: 0 (×3), 104 (×2), 135, 198 (×2), 199 (×3), 382, 495 (×2), 691; ζ = 1/8*: 36 (×2), 65, 109 (×2), 148, 200 (×2), 205, 209 (×2), 390, 494 (×2), 699; ζ = 1/4: 60 (×2), 106, 118 (×2), 182, 202 (×2), 218, 232 (×2), 410, 488 (×2), 708; ζ = 3/8*: 76 (×2), 122 (×2), 127, 204 (×2), 211, 230, 256 (×2), 428, 482 (×2), 714; ζ = 1/2: 82 (×2), 121 (×2), 133, 206 (×2), 221, 235, 265 (×2), 436, 480 (×2), 718.", "Along (ζ, ζ, 0), ζ = 0: as above; ζ = 1/8*: 49, 50, 84, 114, 122, 144, 195, 207, 213, 226, 227, 394, 493, 502, 704; ζ = 1/4: 72, 74, 101, 133, 145, 187 (×2), 229, 243, 277, 286, 411, 481, 522, 732; ζ = 3/8*: 81, 81, 91, 111, 141, 201, 208, 262, 268, 325, 331, 413, 468, 537, 759; ζ = 1/2: 76, 82, 83 (×2), 143, 208 (×2), 277 (×2), 349 (×2), 408, 462, 543, 770.", "Along (ζ, ζ, ζ), ζ = 0: as above; ζ = 1/8: 57 (×2), 94, 126 (×2), 145, 187, 215 (×2), 245 (×2), 396, 502 (×2), 711; ζ = 1/4: 82 (×2), 89, 145 (×2), 148, 225, 249 (×2), 315 (×2), 404, 516 (×2), 754; ζ = 3/8: 82, 91, 95 (×2), 98 (×2), 283, 287 (×2), 356 (×2), 384, 528 (×2), 789; ζ = 1/2: 22i (×3), 100 (×3), 304 (×3), 367 (×3), 533 (×2), 800."], "on_the_method": {"caveats": ["Stability: there are imaginary modes at 1 of the 14 wavevectors that were calculated.", "The following don't count as values, since they need every mode to be real. With every imaginary mode taken as a real one of the same size, the sums over the zone give a mean frequency of 279 cm⁻¹, a zero-point energy of 51.9 meV per atom, and at 298 K an entropy of 25.7 and a heat capacity of 20.8 J/(K·mol of atoms)."]}}, "run_times": {"this_calculation": ["r²SCAN single point, 25 runs: from 2 s (5 atoms, 128 k-points) to 91 s (20 atoms, 32 k-points) on 4 vCPUs (Intel Xeon), summing to 16 min.", "r²SCAN single point, 14 runs (40 atoms, 16 k-points): 18 s to 1.7 min each on 16 vCPUs (Intel Xeon), summing to 9.5 min.", "r²SCAN DFPT permittivity and Born charges with their ground state (5 atoms, 128 k-points, 128-point k-mesh for the field's response in a reduced basis): 31 s on 4 vCPUs (Intel Xeon).", "phonopy, phonon spectrum and thermal properties from given force constants (5 atoms): 2 s on 4 vCPUs (Intel Xeon).", "phonopy, phonon dispersion from given force constants (5 atoms): 2 s on 4 vCPUs (Intel Xeon).", "Together these used 3.6 vCPU-hours."]}}